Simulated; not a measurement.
{"material": "amorphous Ge₃₆As₂₅Te₃₉", "family": "selector and phase-change alloys", "design": {"base": "Ge", "second": "Te", "second_percent": 39, "third": "As", "third_percent": 25, "fourth": null, "fourth_percent": 0}, "nominal_atomic_percent": {"As": 25.0, "Ge": 36.0, "Te": 39.0}, "method": "A learned potential (a NEP) cooled 6 melts of about 100 atoms (starting temperature 1200 K) at 0.7 K/ps, under 0.3 GPa, and another, PET-MAD, annealed them. r²SCAN+rVV10 then relaxed each glass's atoms and volume at 0 K. The melts were cooled under a load, which was chosen to bring six trial glasses near their measured densities. So fast a quench leaves more disorder than a real glass has, and the composition may really crystallise or unmix. The cells were relaxed in r²SCAN+rVV10 at one k-point, without spin, first by VASP and then more tightly by our DFT code, which moved a cell's atoms by up to 1.12 Å. The density, the neighbours, the spectrum and HSE06's levels are our DFT code's, of the cells as it left them. The moduli, the formation energy and any dielectric constant are VASP's, of the cells as VASP had left them. A cell counts as relaxed if no force is over 0.15 eV/Å. A learned potential proposes how the ions follow a strain or a field, and directions in which it slides are pinned. That can leave one cell's modulus a fifth too high. The moduli are Voigt's averages, an upper bound. Neighbours are counted within 0.4 Å of the sum of their covalent radii but not across four-membered rings, and their means are over the atoms. The mean bond length averages each kind of bond's median. The formation energy is from the elements' crystals and molecules, whose runs had their own cutoff and k-meshes, with no correction. The electrons' responses are plain r²SCAN's. The spectrum is our DFT code's, of independent electrons on a 2×2×2 mesh, with the empty bands raised by HSE06's shift. Tauc's line is fitted where α is 100,000 to 400,000 per cm. The index is at 1550 nm, from that spectrum alone. The index leaves out the defects' absorption, below the Tauc gap or under 0.25 eV in r²SCAN. A nearly gapless cell's index can be a fifth from the others'. In plain r²SCAN the mean gap of the cells is 0.45 eV at Γ, but 0.25 eV on the spectrum's mesh, so a gap at Γ can overstate a cell's band gap.", "check_against_measurements": {"summary": "Against measurements on chalcogenide films and glasses, this method's mean error, and its root-mean-square error in a change, were: density 3% low and 4% (32 cases, and 1 with no value); Young's modulus 14% low and 20% (32 cases); index 7% high and 11% (18 cases); dielectric constant κ 4% high and 24% (8 cases, and 2 with no value); Tauc gap 22% low and 29% (27 cases). Over amorphous materials of all sorts, they were 1% high and 2% for 50 bond lengths, and 1% high and 13% for 53 coordination numbers. Between like materials the Tauc gap did no better than predicting no change. There were too few cases to judge dielectric constant κ. No formation energy or thermal conductivity was compared. The check didn't have our DFT code's relaxation, spectra and levels, so the errors with those are untested.", "properties": {"density": {"bar": "met", "least_change_taken_as_resolved": "10%"}, "Young's modulus": {"bar": "missed, with an error in a change of 20%, against a bar of 13% and 44% for predicting no change", "least_change_taken_as_resolved": "22%"}, "refractive index": {"bar": "missed, with an error in a change of 11%, against a bar of 3.5% and 22% for predicting no change", "least_change_taken_as_resolved": "13%"}, "mean bond length": {"bar": "missed, with an error in a change of 2.7% among films, against a bar of 2% and 22% for predicting no change", "least_change_taken_as_resolved": "4%"}, "mean coordination number": {"bar": "missed, with an error in a change of 13% (15% among films), against a bar of 10% and 69% for predicting no change", "least_change_taken_as_resolved": "17%"}}, "failed": {"Tauc gap, between like materials": "an error in a change of 29%, against a bar of 9% and 24% for predicting no change"}}, "density_g_per_cm3": {"mean": 5.284, "standard_error": 0.035, "cells": 6}, "youngs_modulus_gpa": null, "refractive_index": {"mean": 4.459, "standard_error": 0.086, "cells": 6}, "static_dielectric_constant": null, "tauc_gap_ev": {"mean": 0.486, "standard_error": 0.054, "cells": 6}, "mean_coordination": {"mean": 3.02, "standard_error": 0.01, "cells": 6}, "mean_bond_length_angstrom": {"mean": 2.602, "standard_error": 0.007, "cells": 6}, "formation_energy_ev_per_atom": {"mean": 0.075, "standard_error": 0.002, "cells": 6}, "reuss_lower_bound_on_youngs_modulus_gpa": null, "neighbours": {"As": {"As": {"number": 1.333, "median_distance_angstrom": 2.486}, "Ge": {"number": 1.28, "median_distance_angstrom": 2.489}, "Te": {"number": 0.42, "median_distance_angstrom": 2.653}}, "Ge": {"As": {"number": 0.889, "median_distance_angstrom": 2.489}, "Ge": {"number": 0.685, "median_distance_angstrom": 2.523}, "Te": {"number": 2.181, "median_distance_angstrom": 2.675}}, "Te": {"As": {"number": 0.269, "median_distance_angstrom": 2.653}, "Ge": {"number": 2.013, "median_distance_angstrom": 2.675}, "Te": {"number": 0.051, "median_distance_angstrom": 2.817}}}, "spectrum": {"note": "Near and below the gap it includes the defect states that so fast a quench leaves. There one cell's transition can dominate, and so coarse a mesh can exaggerate it. Points that those lowest transitions dominate are left out.", "photon_energy_ev": [1.0, 1.5, 2.0, 2.5, 3.0, 3.5], "epsilon_2": [7.095, 10.743, 12.998, 14.332, 15.265, 15.384]}, "each_cells_hse06_gap_between_levels_at_gamma_ev": [0.792, 0.781, 0.5, 0.709, 0.668, 0.521], "hse06_shift_of_the_spectrum_ev": 0.271, "each_cells_refractive_index": [4.196, 4.627, 4.414, 4.336, 4.405, 4.804], "notes_on_the_results": {"why_null": "Values of youngs_modulus_gpa, reuss_lower_bound_on_youngs_modulus_gpa and static_dielectric_constant that aren't known to be sound are left out.", "remarks": ["Cell 1 gave no response to a field. As VASP had left it, its gap in r²SCAN is under 0.25 eV on the spectrum's finer mesh, which is too narrow for a finite field, and its response is left out.", "Cell 3 gave no response to a field. As VASP had left it, its gap in r²SCAN is under 0.25 eV, which is too narrow for a finite field.", "HSE06's highest filled and lowest empty levels at Γ may be a defect's.", "HSE06's shift is how much further apart it puts the six levels on each side of the gap, on average, than r²SCAN does.", "Tauc's line is fitted to the cells' mean r²SCAN spectrum of independent electrons, raised by HSE06's shift, where α is 100,000 to 400,000 cm⁻¹.", "The cells that have a spectrum have a mean density of 5.284 g/cm³.", "These cells' mean spectrum absorbs at the index's wavelength (α is about 50,000 cm⁻¹), so that figure is the real part."]}, "run_times": ["melt and quench on a learned NEP in LAMMPS, and an anneal on PET-MAD-S 1.6, 6 runs (97 to 103 atoms): 1,156 to 1,306 s each on 4 vCPUs (AMD EPYC).", "r²SCAN+rVV10 relaxation in our DFT code, 6 runs (97 to 103 atoms): 58 to 209 s each on 8 vCPUs (AMD EPYC).", "r²SCAN optical spectrum and HSE06 levels in our DFT code, 6 runs (97 to 103 atoms): 124 to 206 s each on 16 vCPUs (AMD EPYC, Intel Xeon)."]}